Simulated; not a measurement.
{"formula": "BaCu4Se3", "space_group": "Cmcm", "property": "relaxed structure and formation energy", "method": {"name": "r²SCAN", "program": "dft", "known_error": "On compounds other than oxides and halides in our tests, it missed measured formation enthalpies by 0.06 eV per atom and volumes by 1.6% on average. Its competing phases and elements may have used any of our builds. Put on one zero, their energies agreed within 0.13 meV per atom in nine of ten, but about one magnetic run in fifty ended in another state."}, "notes": ["A learned potential took the relaxation's first steps, and DFT finished it. No distortion of lower symmetry was looked for, except any that an order of spins or orbitals brings, so the crystal may be unstable against one.", "The hull is built from a list of measured and predicted phases of these elements, in the same method. Most of those were relaxed by a learned potential and then loosely by DFT, which in a few left the potential's cell as it was.", "In our tests the cohesive energies of 22 transition metals missed by 0.4 eV per atom on average, and a compound carries its elements' errors in proportion.", "A label such as Cu1 counts that element's sites, in the structure's order.", "The formation energy is relative to bcc Ba, fcc Cu and trigonal Se.", "Our list of phases has no other structure of this formula, so none was compared.", "r²SCAN puts Cu's and Ag's filled d levels too high, so such a compound's gap is typically 0.6 to 1.1 eV too narrow, and can close."], "caution": "Some of these results are doubtful; see the notes after them.", "structure": {"cell": {"a": 4.099, "b": 15.113, "c": 10.338}, "sites": [["Ba", "4c", 0, 0.2416, 0.25], ["Cu", "8f", 0, 0.0008, 0.1237], ["Cu", "8f", 0, 0.4162, 0.5114], ["Se", "4c", 0, 0.5586, 0.25], ["Se", "8f", 0, 0.1515, 0.5525]], "relaxed_in": "r²SCAN", "before_relaxation": {"source": "a guess, made by putting other elements into another crystal's structure, and relaxing or resizing it with learned potentials", "space_group": "Cmcm", "cell": {"a": 4.09, "b": 15.04, "c": 10.453}, "sites": [["Ba", "4c", 0, 0.242, 0.25], ["Cu", "8f", 0, 0.0015, 0.1253], ["Cu", "8f", 0, 0.4146, 0.5147], ["Se", "4c", 0, 0.5612, 0.25], ["Se", "8f", 0, 0.1503, 0.5539]]}}, "values": {"formation_energy_eV_per_atom": -0.708, "energy_above_hull_meV_per_atom": 9, "cohesive_energy_eV_per_atom": 3.86, "band_gap_eV": 0.09, "gap_is_direct": false, "least_direct_gap_eV": 0.33, "density_g_per_cm3": 6.52, "volume_Å3_per_atom": 20.01, "magnetic_order": "none", "dimensions_of_bonding": 3, "is_polar": false, "nearest_neighbours_Å": {"Cu–Se": 2.38, "Ba–Se": 3.31}, "neighbours": {"Ba": "8 Se (4 at 3.31, 2 at 3.41 and 2 at 3.44 Å)", "Cu1": "4 Se (1 at 2.42, 2 at 2.58 and 1 at 2.92 Å) and 6 Cu at 2.56 to 2.79 Å [CuSe₄ tetrahedron, uneven bonds, angles 93 to 124°]", "Cu2": "3 Se (2 at 2.38 and 1 at 2.50 Å) and 5 Cu (1 at 2.54, 2 at 2.67 and 2 at 2.79 Å)", "Se1": "6 Cu (2 at 2.50 and 4 at 2.58 Å) and 2 Ba at 3.44 Å", "Se2": "4 Cu (2 at 2.38, 1 at 2.42 and 1 at 2.92 Å) and 3 Ba (2 at 3.31 and 1 at 3.41 Å)"}, "shortest_distances_of_other_pairs_Å": {"Ba–Cu": 3.78}, "lowest_mixture_of_other_formulas": [{"formula": "Cu3Se2", "space_group": "P-42_1m", "share_of_atoms": 0.625, "formation_energy_eV_per_atom": -0.191, "structure_is_from": "the Materials Project"}, {"formula": "BaSe", "space_group": "Fm-3m", "share_of_atoms": 0.25, "formation_energy_eV_per_atom": -2.389, "structure_is_from": "the Materials Project"}, {"formula": "Cu", "share_of_atoms": 0.125}], "energy_above_that_mixture_meV_per_atom": 9}, "notes_on_the_results": {"notes": ["With a gap as narrow as this crystal's, r²SCAN can put the wrong valley lowest, as it does in Ge.", "Through its 8 Se, Ba shares faces with 2 Ba and 2 Cu, edges with 4 Ba and 6 Cu, and corners with 18 Cu. Through its 4 Se, Cu1 shares a face with 1 Ba, edges with 4 Cu, and corners with 7 Ba and 8 Cu (Cu–Se–Cu 71 to 140°). Through its 3 Se, Cu2 shares edges with 3 Ba and 2 Cu, and corners with 2 Ba and 7 Cu (Cu–Se–Cu 71 to 162°).", "The relaxed crystal is itself among the listed phases, one built by analogy with a form of BaCu₄S₃.", "No lower state came from starting with parallel spins.", "The band gap is indirect, from Γ to the zone-boundary point k = (0, 1, 0). The least direct gap lies at Γ. Here k is in the reciprocal axes of the conventional cell."]}, "run_times": {"relaxation_and_ground_state": ["The learned potential PET-MAD, first guess at the structure, which DFT may not use (16 atoms): 10 s on 4 vCPUs (AMD EPYC).", "r²SCAN single point, 2 runs (16 atoms): 45 s (120 k-points, light settings) and 61 s (48 k-points, spin-polarised) on 4 vCPUs (Intel Xeon).", "r²SCAN single point, 3 runs (16 atoms): from 16 s (120 k-points, spin-polarised, light settings) to 33 s (288 k-points) on 16 vCPUs (Intel Xeon), summing to 81 s.", "r²SCAN relaxation (16 atoms, 120 k-points, 5 steps): 9 s on 16 vCPUs (AMD EPYC).", "r²SCAN single point with band energies (16 atoms, 144 k-points, bands at 160 k-points): 42 s on 16 vCPUs (Intel Xeon).", "r²SCAN single point with band energies (16 atoms, 144 k-points, bands at 8 k-points): 55 s on 4 vCPUs (Intel Xeon).", "Together these used 47 vCPU-minutes."]}}